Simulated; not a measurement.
{"formula": "YAlSe3", "space_group": "Ama2", "property": "piezoelectric response", "method": {"name": "r²SCAN+rVV10, from the Berry phases and stresses of strained cells, the Born charges and the vibrations at Γ, at 0 K, with the response to a field in r²SCAN", "program": "dft", "known_error": "In our tests of r²SCAN on three crystals like wurtzite, d₃₃ was 2 to 20% from the measured one, and a soft crystal's coefficients, or those whose electrons' and atoms' parts largely cancel, can be much further off."}, "notes": ["The coefficients are the independent ones of one domain, in Voigt's notation, with x along a and y in the plane of a and b. e is for a held strain, and d for a free crystal. Both change sign in the inverted crystal.", "The remaining notes are on the crystal's structure and ground state.", "The gap in r²SCAN+rVV10 is typically 20 to 30% too narrow, by our tests."], "caution": "Some of these results are doubtful; see the notes after them.", "structure": {"cell": {"a": 4.005, "b": 21.856, "c": 6.589}, "sites": [["Y", "4b", 0.25, 0.1692, 0], ["Al", "4b", 0.25, 0.3805, 0.0677], ["Se", "4b", 0.25, 0.0718, 0.7078], ["Se", "4b", 0.25, 0.2807, 0.2311], ["Se", "4b", 0.25, 0.3914, 0.7138]], "relaxed_in": "r²SCAN+rVV10", "starting_structure": "a calculated one from the Alexandria database"}, "values": {"largest_longitudinal_e_C_per_m2": null, "largest_longitudinal_d_pC_per_N": null, "largest_shear_d_pC_per_N": null, "size_of_hydrostatic_d_pC_per_N": null, "largest_longitudinal_g_mV_m_per_N": null, "largest_thickness_coupling_k2_percent": null, "largest_shear_thickness_coupling_k2_percent": null, "largest_clamped_film_e31f_C_per_m2": null, "largest_harvesting_figure_GPa": null, "e_C_per_m2": null, "d_pC_per_N": null}, "ground_state": {"method": "r²SCAN+rVV10", "program": "dft", "energy_above_hull_meV_per_atom": 35, "magnetic_order": "none"}, "notes_on_the_results": {"notes": ["No reliable coefficients were found. With the atoms free, the lowest eigenvalue of the elastic constants, which counts a shear's constant twice, is −11.3 GPa, and still −3.6 GPa with the vibrations and strains stiffened by their likely error, so in this method the structure is mechanically unstable. The lowest eigenvalue belongs to the strain ε₄, with x along a and y in the plane of a and b. What the strained cells gave in r²SCAN+rVV10 follows. Those numbers are for a cell that is held in this shape, and don't count as results. Elastic constants, with the atoms free and no field: C₁₁ = 85.0, C₁₂ = 12.8, C₁₃ = 17.7, C₂₂ = 23.2, C₂₃ = 6.0, C₃₃ = 66.7, C₄₄ = −5.7, C₅₅ = 25.3 and C₆₆ = 11.5 GPa. Piezoelectric stress coefficients, with x along a and y in the plane of a and b: e₁₅ = 0.04, e₂₄ = −0.03, e₃₁ = −0.10, e₃₂ = 0.01 and e₃₃ = −0.13 C/m².", "The remaining notes are on the crystal's structure and ground state.", "Another structure of this formula, one from Alexandria in space group Pm, lies 10 meV per atom below the crystal."]}, "run_times": {"this_property": ["r²SCAN+rVV10 finite-difference Γ-point phonons with their ground state (10 atoms, 60 k-points): 1.8 min on 16 vCPUs (Intel Xeon).", "r²SCAN DFPT permittivity and Born charges with their ground state (10 atoms, 60 k-points, further k-points of its own for the field's response): 36 s on 16 vCPUs (Intel Xeon).", "r²SCAN+rVV10 single point with Berry-phase polarisation, 7 runs (10 atoms, 96 k-points): 35 to 48 s each on 4 vCPUs (Intel Xeon), summing to 5.1 min.", "Together these used 59 vCPU-minutes."]}}